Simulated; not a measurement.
{"formula": "Y2B3C2", "space_group": "Cmmm", "property": "electron–phonon coupling and superconductivity", "method": {"name": "Harmonic phonons and their coupling to the electrons by linear response in r²SCAN, without spin–orbit coupling, and then the isotropic Eliashberg equations, with an assumed μ* of 0.13, the conventional value (arXiv:cond-mat/9604124), which we take at the phonons' root mean square energy", "program": "dft", "known_error": "In our tests on 39 superconductors it gave 0.3 to 5.5 times the measured transition temperature, and typically 1.3 times, on 20 its λ was typically 1.5 times the value inferred from experiment, and a few metals that hardly superconduct, or don't, got transitions of up to 12 K."}, "notes": ["The mesh of phonons stands for a supercell 15 Å wide. The electrons' smearing of 0.4 eV, with which the phonons were calculated, can hide a weak charge-density wave. For the sums over the Fermi surface, the phonons and their coupling were interpolated onto a much denser mesh.", "Our own script gets the gap at 0 K, which is Δ and not 2Δ, from the isotropic transition by Mitrović's fit, the coherence length from that gap, and the penetration depth from λ and the plasma energy, as means over directions for a crystal without defects."], "values": {"electron_phonon_coupling_lambda": 0.53, "lambda_by_the_element_that_moves": {"Y": 0.17, "B": 0.23, "C": 0.13}, "three_lowest_branches_share_of_lambda_percent": 16, "most_strongly_coupled_share_of_the_zone_that_gives_half_of_lambda_percent": 41, "superconducting_temperature_K": 3.7, "superconducting_temperature_at_other_mu_star_K": {"0.10": 6.0, "0.16": 2.1}, "superconducting_temperature_anisotropic_K": 4.3, "superconducting_temperature_by_mcmillans_formula_K": 4.3, "superconducting_temperature_by_allen_and_dynes_formula_K": 4.4, "superconducting_gap_meV": 0.56, "gap_spread_percent": 44, "london_penetration_depth_nm": 52, "coherence_length_nm": 140, "sommerfeld_coefficient_with_phonon_enhancement_mJ_per_K2_per_mol_of_formula_units": 7.6, "states_of_both_spins_at_fermi_level_per_eV_per_atom": 0.3, "plasma_energy_eV": 4.7, "root_mean_square_fermi_speed_1e6_m_per_s": 0.59, "coupling_weighted_logarithmic_mean_phonon_energy_meV": 38, "coupling_weighted_root_mean_square_phonon_energy_meV": 54, "lambda_times_mean_square_phonon_energy_meV2": 1600, "phonon_energy_below_which_half_of_lambda_lies_meV": 44, "highest_phonon_energy_meV": 200}, "structure": {"cell": {"a": 3.395, "b": 13.7, "c": 3.643}, "sites": [["Y", "4i", 0, 0.1361, 0], ["B", "2c", 0.5, 0, 0.5], ["B", "4j", 0, 0.2829, 0.5], ["C", "4j", 0, 0.3953, 0.5]], "relaxed_in": "r²SCAN", "starting_structure": "a measured one from the Crystallography Open Database"}, "ground_state": {"method": "r²SCAN", "program": "dft", "energy_above_hull_meV_per_atom": 3, "magnetic_order": "none"}, "notes_on_the_results": {"notes": ["The anisotropic transition temperature is from equations that let the gap vary over the Fermi surface, and follow the density of states away from the Fermi level. At a quarter of that temperature, the middle 90% of the states at the Fermi level have gaps of 0.47 to 0.76 meV, a spread of 44% of their mean.", "With an eighth of the points on the mesh for the Fermi surface, λ comes out within 1%, and the transition within 0.1 K. The full mesh's density of states is within 3% of the converged one. The phonons' own mesh wasn't refined. At q = (0, 0, 0.5), q = (0, 1, 0.5) and q = (0.5, 0.5, 0) in the reciprocal axes of the cell that is given, where a distortion would double the primitive cell, the phonons are merely interpolated, so an instability there could be missed."]}, "run_times": {"this_property": ["r²SCAN single point, 2 runs (7 atoms): 4 s (160 k-points) and 9 s (1,050 k-points) on 4 vCPUs (AMD EPYC).", "r²SCAN relaxation (7 atoms, 450 k-points, 3 steps): 9 s on 4 vCPUs (AMD EPYC).", "r²SCAN DFPT electron–phonon coupling with its ground state, Boltzmann resistivity and Eliashberg equations (7 atoms, 288 k-points, 36-point q-mesh, 7,776-point fine k- and q-mesh): 11 min on 60 vCPUs (AMD EPYC).", "Together these used 11 vCPU-hours."]}}